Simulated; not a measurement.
{"step": "MoO(OH)* → MoO2* + H*", "face": "hexagonal MoSi₂(10-11)", "about": "Part of a network of reactions for the thermal atomic layer deposition of MoSi2 on itself. The slab was cut from the crystal at rev-vdW-DF2's lattice (a = 4.612, c = 6.600 Å), and is 6.8 Å thick, with its lowest 45% of atoms held and Si outermost. In rev-vdW-DF2 it had the lowest surface energy, by only 0.7%, of 24 endings of 6 low-index faces that aren't polar, each in its smallest cell, at chemical potentials midway between those of the film's equilibria with its two neighbouring solids. In rev-vdW-DF2's tests of this slab with Cl, CO and an adatom, a finer k-mesh than the energies' moved an energy of adsorption by up to 0.02 eV (1.5%), a wider cell (where the site was the same) by 0.02 eV (1.3%), and more held layers by 0.03 eV (2.0%), where the percentages are of those energies' mean size. The solid MoSi2 of a cycle's reactions is the usual form, against which this one's static energy is +0.028 eV an atom in rev-vdW-DF2. The film is taken to be this form of the crystal, though it may grow in another, or be amorphous.", "method": "Plane-wave PAW DFT in our DFT code. rev-vdW-DF2 made the structures and vibrations, from starts that learned potentials proposed, and r²SCAN+rVV10, optB88-vdW and RPBE are single points on those structures. optB88-vdW is close kin to rev-vdW-DF2, so their agreement shows little, and RPBE has no dispersion, so it binds large fragments too weakly. A star marks what is adsorbed. Each fragment is alone in its cell on a clean face, where a film that grows is crowded and rough. Energies are electronic, with no zero-point energy unless they say so. The slab is Mo18Si42, with its lowest 27 atoms held, in a cell of 1.07 nm² by 22.5 Å, with a dipole correction. Its k-mesh is 2×2 shifted for structures and 3×3 for energies, which are extrapolated from a Gaussian smearing of 0.2 eV. Each energy had a search for lower electronic states. rev-vdW-DF2's also tested for a magnet, and the other methods have spin only where it found one. Wavenumbers are with the slab held still, so by the reduced mass the stretch of a bond to one of its atoms is too low, by up to about half where that atom is much the lighter. Reactants and products are each at their lowest found, and apart, from runs that aren't among those timed here. Atoms count as bonded within 1.22 times the sum of their covalent radii plus 0.1 Å, and hollows of different stacking aren't told apart.", "search": "The learned potential PET-MAD began 18 scans and 40 guesses with the bonds half made, and refined the lowest, which it also tried at 24 other places. Another learned potential climbed from 32 copies of the lowest tops. DFT tried 2 of the lowest paths, and a lower one may exist. Moves between sites and conformers are taken to be faster than the step. One calculator jumped between all these structures, which is the likely cause of any warning on its trajectory's energy.", "known_errors": ["Against 15 barriers of small molecules on Ru, Rh, Ir and NiAl, derived from measurements (three are those of functionals that match molecular beams, one of them RPBE), the mean absolute error was 0.41 eV (46% of the mean size) in rev-vdW-DF2, 0.50 (55%) in r²SCAN+rVV10, 0.35 (39%) in optB88-vdW and 0.16 (18%) in RPBE. On average rev-vdW-DF2 put the 7 from the gas 0.56 eV (77%) too low, the 5 splittings on the surface 0.29 eV (31%) too low and the 3 recombinations 0.28 eV (22%) too high. In rev-vdW-DF2, 29 differences between them of over 0.2 eV (0.87 on average) were 58% off, and 86% had the right sign. So rev-vdW-DF2 missed our pass mark (0.2 eV and 25%, with differences under 50% off and 85% right in sign). RPBE met it. Trends between faces are barely tested. No measured case had a halogen, a precursor or a large ligand, or was on Mo or a silicide.", "In all 26 whole reactions that were checked against tabulated enthalpies (of metal halides, carbonyls and RuO₄), all four methods put the way from the gaseous precursor to the film too far uphill, by a mean 1.6 to 1.9 eV a molecule (47% to 57% of the mean size). Their spread doesn't show this error, and how it's shared among the steps is unknown.", "A random 162 steps were searched again on PET-MAD alone, about three times as hard and from another seed. In rev-vdW-DF2 its top was over 0.1 eV lower (about 14% of a typical barrier) in 24, and that much higher in 11. Only 10 of the lower ones were converged saddles that lead to the products, and those were at most 0.5 eV lower.", "As a test of the program alone, VASP made r²SCAN+rVV10 single points on the same structures for 1099 steps of smaller fragments without spin. Its barriers differed from our DFT code's by a mean 0.004 eV (0.6% of their mean size), and by at most 0.03."], "outcome": "The top is a saddle that was converged on DFT's forces, with a negative curvature along its mode. DFT relaxations from its two sides gave the structures before and after it. Those could stop at 0.05 eV/Å, so either may be a shelf and no true minimum.", "top_above_the_reactants_eV": {"rev-vdW-DF2": 0.64, "r²SCAN+rVV10": 0.69, "optB88-vdW": 0.65, "RPBE": 0.71, "range": "0.07 eV, 10% of their mean size (0.05 eV without RPBE)"}, "reaction_energy_eV": {"rev-vdW-DF2": -0.39, "r²SCAN+rVV10": -0.4, "optB88-vdW": -0.44, "RPBE": -0.32, "range": "0.12 eV, 31% of their mean size (0.05 eV without RPBE)", "signs": "agree"}, "rates": {"about": "By transition-state theory, at kT/h over the highest in free energy of the top and the two sides, with no tunnelling, diffusion or count of equivalent paths. Where two fragments meet, a constant is per site, and is to be multiplied by both coverages. The adsorbate's atoms vibrate harmonically on a rigid slab, with imaginary modes and those under 50 cm⁻¹ raised to that, which understates the entropy of what is loosely bound.", "°C": [200, 300, 400], "forward": {"rev-vdW-DF2_zero_point_change_to_the_top_eV": -0.17, "rev-vdW-DF2_prefactor_over_the_top_at_300_°C_per_s": "6.7e+12", "log10_rate_constant_per_s": {"rev-vdW-DF2": [7.8, 8.7, 9.4], "r²SCAN+rVV10": [7.3, 8.3, 9.0], "optB88-vdW": [7.7, 8.6, 9.3], "RPBE": [7.1, 8.1, 8.9], "range": [0.7, 0.6, 0.5], "range_without_RPBE": [0.5, 0.4, 0.4]}}, "backward": {"rev-vdW-DF2_zero_point_change_to_the_top_eV": -0.07, "rev-vdW-DF2_prefactor_over_the_top_at_300_°C_per_s": "9.7e+12", "log10_rate_constant_per_s": {"rev-vdW-DF2": [2.7, 4.6, 5.9], "r²SCAN+rVV10": [2.0, 4.0, 5.4], "optB88-vdW": [2.0, 4.0, 5.4], "RPBE": [2.8, 4.6, 5.9], "range": [0.8, 0.6, 0.5], "range_without_RPBE": [0.7, 0.6, 0.5]}}}, "in_rev-vdW-DF2": {"apart": {"MoO(OH)*": "Mo to 2 Mo and 3 Si; O to 1 Si; O to 1 Mo and 1 Si", "MoO2*": "Mo to 2 Mo and 3 Si; O to 1 Si; O to 1 Mo and 1 Si", "H*": "H to 1 Mo and 1 Si"}, "along_the_path": {"before": {"eV_against_the_top_on_the_structures_mesh": -0.66, "parting_O2–H3_Å": 0.98, "bonded": "Mo to 2 Mo and 3 Si; O to 1 Si; O to 1 Mo and 1 Si"}, "top": {"eV_against_the_top_on_the_structures_mesh": 0.0, "parting_O2–H3_Å": 1.39, "bonded": "Mo to 2 Mo and 3 Si; O to 1 Si; H to 1 Si; O to 1 Mo and 1 Si"}, "after": {"eV_against_the_top_on_the_structures_mesh": -0.69, "parting_O2–H3_Å": 2.4, "bonded": "Mo to 2 Mo and 3 Si; O to 1 Si; H to 2 Si; O to 1 Mo and 1 Si"}}, "at_the_top": {"bonds_to_the_slab_Å": {"Mo1–Mo(s)": [2.35, 2.79], "Mo1–Si(s)": [2.47, 2.64, 3.0], "O2–Si(s)": [1.71], "H3–Si(s)": [1.76], "O4–Si(s)": [1.7], "O4–Mo(s)": [2.21]}, "own_bonds_Å": {"Mo1–O2": 2.11, "Mo1–O4": 2.09}, "bader_charge_e": -1.84, "bader_charges_e": {"Mo1": 0.82, "O2": -1.32, "H3": 0.04, "O4": -1.38}, "work_function_eV": {"clean": 5.07, "with_it": 4.87}, "d_band_centre_of_the_bonded_atoms_when_clean_eV": -0.19, "largest_move_of_a_slab_atom_Å": 0.43, "wavenumbers_cm-1": "1236i 153 179 225 262 341 344 447 567 603 621 1168", "structure_Å": "Mo1 0.00 0.00 0.47; O2 -1.01 -1.77 1.02; H3 -0.27 -2.91 0.78; O4 -1.84 0.97 0.56; Mo(s) 0.41 -0.74 -1.73; Mo(s) -0.96 2.08 -1.14; Si(s) 1.58 1.71 -0.35; Si(s) -1.98 -2.10 -0.36; Si(s) 2.42 -1.01 0.16; Si(s) -0.58 -4.48 0.02; Si(s) -3.43 0.58 0.11"}}, "run_times": ["a search for a fragment's poses with the learned potential PET-MAD (64 atoms): 716 s on 16 vCPUs (Intel Xeon).", "a search for a step's saddles with the learned potential PET-MAD (64 atoms): 465 s on 16 vCPUs (Intel Xeon).", "rev-vdW-DF2 search for a saddle and its ends in our DFT code, with the learned potential PET-MAD choosing the steps (64 atoms): 271 s on 16 vCPUs (AMD EPYC).", "rev-vdW-DF2 relaxation of a slab in our DFT code (60 atoms): 35 s on 16 vCPUs (Intel Xeon).", "rev-vdW-DF2 single point on a slab in our DFT code, with a search for lower electronic states, 3 runs (60 to 64 atoms): 17 to 217 s each on 16 vCPUs (AMD EPYC, Intel Xeon).", "r²SCAN+rVV10 single point on a slab in our DFT code, with a search for lower electronic states, 2 runs (60 to 64 atoms): 54 to 61 s each on 16 vCPUs (AMD EPYC).", "optB88-vdW single point on a slab in our DFT code, with a search for lower electronic states, 2 runs (60 to 64 atoms): 28 to 101 s each on 16 vCPUs (AMD EPYC, Intel Xeon).", "RPBE single point on a slab in our DFT code, with a search for lower electronic states, 2 runs (60 to 64 atoms): 19 to 34 s each on 16 vCPUs (AMD EPYC, Intel Xeon).", "searches for saddles and their ends with a learned potential, and not DFT (64 atoms): 20 s on one shared H100.", "rev-vdW-DF2 force constants of an adsorbate by finite differences in our DFT code (64 atoms): 268 s on 16 vCPUs (Intel Xeon)."]}